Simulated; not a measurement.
{"formula": "Y3Ag4Sn2Si2", "space_group": "Immm", "property": "optical response and colour of a metal", "method": {"name": "r²SCAN", "program": "dft", "known_error": "In our tests on 21 metals, its reflectance near 633 nm missed the measured one by 4 percentage points in the median, but by 19 to 28 in copper, TiN and AuAl₂, and in an earlier test by 38 in VN."}, "notes": ["The spectrum is that of independent particles, without local fields or spin–orbit coupling. The free electrons' damping isn't calculated, but taken as 0.1 eV. The transitions between bands are smeared by 0.1 eV, and their lifetimes, which would smooth peaks and dips, are left out.", "A reflectance is a flat surface's at normal incidence, and the colour is that of its mirror reflection in daylight. They and ε are means over polarisations. The film is free-standing and has that mean ε, and the sunlight is AM1.5G. The sphere is far smaller than the wavelength, and a value for a range is a mean over photon energy.", "r²SCAN puts the filled d bands of Ag too high, so any transitions from them begin too low, in a true metal by some tenths of an eV.", "The lowest plasmon is taken as the first energy at which ε₁ rises through zero with an ε₂ under 2, or under 5 if that zero is sharp. The strongest peak of energy loss can lie far higher. Over 8 eV ε₁ often grazes zero, so the plasmon can be many eV wide, and another zero could have counted. Its energy hasn't been tested against measurement."], "values": {"unscreened_plasma_energy_of_free_electrons_eV": 2.92, "least_unscreened_plasma_energy_over_polarisations_eV": 1.97, "polarisation_of_plasmon_and_onset": "along a", "lowest_plasmon_eV": 13.18, "interband_onset_eV": null, "reflectance_percent": {"450 nm": 49, "550 nm": 50, "633 nm": 50, "650 nm": 51}, "permittivity_at_633_nm": {"ε1": 5.1, "ε2": 20}, "interband_ε2": {"0.5 eV": 32, "0.75 eV": 21, "1 eV": 16, "1.25 eV": 19, "1.5 eV": 23, "2 eV": 19, "3 eV": 16, "5 eV": 7.2}, "colour_CIELAB": {"L*": 76, "a*": 0, "b*": 0, "C*": 0}, "sunlight_absorbed_by_an_opaque_piece_percent": 49, "daylight_through_a_10_nm_film_percent": 23, "width_of_hyperbolic_range_eV": 0.0, "absorption_of_a_small_sphere_in_water_um2_per_um3": {"400 to 700 nm": 13, "700 to 1350 nm": 5.1}, "mean_interband_ε2_from_800_to_2500_nm": 21}, "structure": {"cell": {"a": 4.445, "b": 7.075, "c": 14.873}, "sites": [["Y", "2a", 0, 0, 0], ["Y", "4j", 0.5, 0, 0.3783], ["Ag", "8l", 0, 0.3027, 0.3446], ["Sn", "4i", 0, 0, 0.2183], ["Si", "4h", 0, 0.171, 0.5]], "relaxed_in": "r²SCAN", "starting_structure": "a calculated one from the Open Quantum Materials Database"}, "ground_state": {"method": "r²SCAN", "program": "dft", "energy_above_hull_meV_per_atom": 7, "magnetic_order": "none"}, "notes_on_the_results": {"notes": ["The free electrons' plasma energy is 2.92 eV (4.0 along a, 2.5 along b and 2.0 along c). The plasmon is given for light polarised along a, where the crystal conducts best. That polarisation's ε₁ first rises through zero at 1.01 eV, but with an ε₂ of 11 that is too damped to count as a plasmon. The lowest zero that is sharp, or has little loss, is the plasmon at 13.18 eV.", "Up to 8 eV, the mean ε₂ of the transitions between bands has a local peak of 23 at 1.6 eV. For light polarised along a, the ε₂ of the transitions between bands is already over 1 at 0.3 eV, the lowest energy that is looked at, so no onset is given. A clear window, in which it stays under 1 just above the plasmon, is looked for only where the plasmon lies under 5 eV.", "At 633 nm, depending on the polarisation, it reflects 46% along a, 54% along b and 50% along c, a contrast of 8 points.", "The absorption of a small sphere of it in water has no strong, clear peak between 0.5 and 5 eV, but rises to 73 μm² per μm³ by 5 eV. The sphere's plasmon needs ε₁ near −3.5 and a small ε₂.", "From 2.44 eV to 3.62 eV, ε₁ is negative for one polarisation and positive for another, and that is the widest of several such stretches. But to count as hyperbolic it has to be larger in size than ε₂ in both, and no such range is 0.05 eV wide. Within that stretch it comes nearest at 3.20 eV, where ε is 2.4 + 16i along a, −2.3 + 16i along b and −0.62 + 14i along c."]}, "run_times": {"this_property": ["r²SCAN single point with independent-particle optics (11 atoms, 240 k-points, 60-point k-mesh for the optics, 155 bands, k·p interpolation between the k-points): 87 s on 4 vCPUs (AMD EPYC)."]}}